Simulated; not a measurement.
{"formula": "CsPbBr3", "space_group": "Pm-3m", "property": "band gap", "method": {"name": "HSE06, without phonons or spin–orbit coupling, but for the values that name the coupling", "program": "dft", "known_error": "In our tests on 56 compounds of Tl, Pb or Bi, HSE06 without spin–orbit coupling missed the measured gap by 0.5 eV on average, and was usually too wide."}, "notes": ["The change that spin–orbit coupling makes to the gap is from HSE06 made self-consistent with it.", "If this is a halide perovskite, its gap with the coupling is far too narrow: in our tests by 0.5 eV with germanium, and in static cubic cells by 1.1 to 2.1 with tin and 1.5 with lead.", "The remaining notes are on the crystal's structure and ground state.", "A real form can lie above another if it is made at high pressure or temperature. DFT can also misrank two forms, as r²SCAN puts rutile above anatase, and hcp Co above bcc."], "caution": "The crystal's structure or ground state is in some doubt; see the notes after the results.", "values": {"band_gap_eV": 2.13, "gap_type": "direct", "valence_top_at": "R", "conduction_bottom_at": "R", "least_direct_gap_eV": 2.13, "band_gap_with_spin_orbit_eV": 0.82, "least_direct_gap_with_spin_orbit_eV": 0.82}, "structure": {"cell": {"a": 5.882}, "sites": [["Cs", "1a", 0, 0, 0], ["Pb", "1b", 0.5, 0.5, 0.5], ["Br", "3c", 0, 0.5, 0.5]], "relaxed_in": "r²SCAN+rVV10", "starting_structure": "a calculated one from the Materials Project"}, "ground_state": {"method": "r²SCAN+rVV10", "program": "dft", "energy_above_hull_meV_per_atom": 36, "band_gap_eV": 1.89, "band_gap_with_spin_orbit_eV": 0.62, "magnetic_order": "none"}, "notes_on_the_results": {"notes": ["The remaining notes are on the crystal's structure and ground state.", "The crystal lies 36 meV per atom above another structure of this formula, one from the Materials Project in space group Pnma."]}, "run_times": {"this_property": ["HSE06 single point (5 atoms, 54 k-points): 7 s on 16 vCPUs (AMD EPYC).", "HSE06 single point with band energies (5 atoms, 3×3×3 k-mesh, bands at 1 k-point): 6 s on 16 vCPUs (AMD EPYC).", "HSE06+SOC single point with band energies (5 atoms, 3×3×3 k-mesh, bands at 1 k-point): 17 s on 16 vCPUs (AMD EPYC).", "Together these used 8.0 vCPU-minutes."]}}